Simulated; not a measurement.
{"formula": "La4Zn2GaAl", "space_group": "R-3m", "property": "optical response and colour of a metal", "method": {"name": "r²SCAN", "program": "dft", "known_error": "In our tests on 21 metals, its reflectance near 633 nm missed the measured one by 4 percentage points in the median, but by 19 to 28 in copper, TiN and AuAl₂, and in an earlier test by 38 in VN."}, "notes": ["The spectrum is that of independent particles, without local fields or spin–orbit coupling. The free electrons' damping isn't calculated, but taken as 0.1 eV. The transitions between bands are smeared by 0.1 eV, and their lifetimes, which would smooth peaks and dips, are left out.", "A reflectance is a flat surface's at normal incidence, and the colour is that of its mirror reflection in daylight. They and ε are means over polarisations. The film is free-standing and has that mean ε, and the sunlight is AM1.5G. The sphere is far smaller than the wavelength, and a value for a range is a mean over photon energy. The dip is the lowest clear local minimum from 390 to 750 nm, and its place is only rough.", "r²SCAN misplaces the f levels of La, so the transitions from or to them are unreliable.", "The lowest plasmon is taken as the first energy at which ε₁ rises through zero with an ε₂ under 2, or under 5 if that zero is sharp. The strongest peak of energy loss can lie far higher. Over 8 eV ε₁ often grazes zero, so the plasmon can be many eV wide, and another zero could have counted. Its energy hasn't been tested against measurement."], "structure": {"cell": {"a": 5.343, "c": 26.202}, "sites": [["La", "6c", 0, 0, 0.1233], ["La", "6c", 0, 0, 0.3734], ["Zn", "6c", 0, 0, 0.246], ["Ga", "3a", 0, 0, 0], ["Al", "3b", 0, 0, 0.5]], "relaxed_in": "r²SCAN", "starting_structure": "a calculated one from the Alexandria database"}, "values": {"unscreened_plasma_energy_of_free_electrons_eV": 2.93, "least_unscreened_plasma_energy_over_polarisations_eV": 2.83, "polarisation_of_plasmon_and_onset": "none, as they are those of the mean ε", "lowest_plasmon_eV": 11.99, "interband_onset_eV": null, "reflectance_percent": {"450 nm": 63, "550 nm": 61, "633 nm": 59, "650 nm": 59}, "permittivity_at_633_nm": {"ε1": -2.5, "ε2": 24}, "dip_in_reflectance": {"wavelength_nm": 600, "reflectance_percent": 58}, "interband_ε2": {"0.5 eV": 63, "0.75 eV": 36, "1 eV": 36, "1.25 eV": 39, "1.5 eV": 34, "2 eV": 24, "3 eV": 10, "5 eV": 5.9}, "plasmonic_quality_−ε1/ε2_at_633_nm": 0.1, "colour_CIELAB": {"L*": 82, "a*": -3, "b*": -2, "C*": 4}, "sunlight_absorbed_by_an_opaque_piece_percent": 39, "daylight_through_a_10_nm_film_percent": 18, "width_of_hyperbolic_range_eV": 0.0, "absorption_of_a_small_sphere_in_water_um2_per_um3": {"400 to 700 nm": 15, "700 to 1350 nm": 4.0}, "mean_interband_ε2_from_800_to_2500_nm": 40}, "ground_state": {"method": "r²SCAN", "program": "dft", "energy_above_hull_meV_per_atom": 32, "magnetic_order": "none"}, "notes_on_the_results": {"notes": ["The free electrons' plasma energy is 2.93 eV (3.0 across c and 2.8 along c). The mean ε₁ first rises through zero at 0.35 eV, but with an ε₂ of 41 that is too damped to count as a plasmon. The lowest zero that is sharp, or has little loss, is the plasmon at 11.99 eV.", "Up to 8 eV, the mean ε₂ of the transitions between bands has local peaks of 60 at 0.6 eV and 6.4 at 5.2 eV. It is already over 1 at 0.3 eV, the lowest energy that is looked at, so no onset is given. A clear window, in which it stays under 1 just above the plasmon, is looked for only where the plasmon lies under 5 eV.", "The absorption of a small sphere of it in water has no strong, clear peak between 0.5 and 5 eV, but rises to 78 μm² per μm³ by 5 eV. The sphere's plasmon needs ε₁ near −3.5 and a small ε₂.", "From 0.57 eV to 0.65 eV, ε₁ is negative for one polarisation and positive for another, and that is the widest of several such stretches. But to count as hyperbolic it has to be larger in size than ε₂ in both, and no such range is 0.05 eV wide. Within that stretch it comes nearest at 0.59 eV, where ε is −2.1 + 57i across c and 3.2 + 59i along c."]}, "run_times": {"this_property": ["r²SCAN single point with independent-particle optics (8 atoms, 256 k-points, 152 bands, k·p interpolation between the k-points): 2.1 min on 4 vCPUs (AMD EPYC)."]}}